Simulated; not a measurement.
{"formula": "URuSb2", "space_group": "P4/nmm", "property": "Mössbauer parameters", "of": {"nucleus": "121Sb"}, "method": {"name": "r²SCAN", "program": "dft", "known_error": "In our tests its isomer shifts missed 16 measured ones by 0.5 mm/s on average, and its quadrupole couplings missed 83 measured ones of various elements, three of them Sb's, by 10% in the median."}, "notes": ["The parameters are for atoms at rest. Velocities are for the γ ray of 37.13 keV. The coupling is eQVzz, for the ground level's tabulated quadrupole moment Q of −543 mb (Stone, IAEA, INDC(NDS)-0833, 2021). A site's number counts its element's sites in the structure's order.", "The hyperfine field rests on the calculated magnetic order, leaves out its orbital and dipolar parts, and isn't given as a value. At Sb in Pd₂MnSb it was 15% too large (Phys. Rev. C 13, OSTI 7362589).", "The isomer shift is against InSb, from the density at the nucleus by a straight line that is fitted to the measured shifts of 16 sites. In our tests that line put InSb itself at +0.47 mm/s, and not at zero. How well it ranks similar crystals hasn't been tested.", "Spin–orbit coupling is left out, which can move the gradients at and beside U and Sb. In our tests it moved some heavy elements' by next to nothing, and Bi's in Bi₂Se₃ by over half.", "The gradients are those of the magnetic state, whose order, uneven filling of the orbitals or slight distortion can give a site a gradient or an asymmetry that the structure's symmetry forbids.", "The remaining notes are on the crystal's structure and ground state.", "A partly filled 5f shell has several states in r²SCAN, and a calculation can end in one that is up to 0.1 eV per atom above the lowest, with another gap and another ranking of the magnetic orders. In our tests, r²SCAN's volumes for metals with moments on uranium ran from 4% too small to 7% too large.", "DFT can miss strong correlation in the 5f bands of uranium, so the real states at the Fermi level may be quite different.", "r²SCAN can give a metal moments that are too large, or that the real one lacks, and can choose the wrong order."], "caution": "The crystal's structure or ground state is in some doubt; see the notes after the results.", "values": {"sites": {"Sb1": {"isomer_shift_mm_per_s": -1.07, "quadrupole_coupling_mm_per_s": 13.2, "Vzz_1e21_V_per_m2": -30.1, "asymmetry": 0, "Vzz_axis": "along c", "contact_hyperfine_field_T": null}, "Sb2": {"isomer_shift_mm_per_s": 1.4, "quadrupole_coupling_mm_per_s": -0.72, "Vzz_1e21_V_per_m2": 1.65, "asymmetry": 0, "Vzz_axis": "along c", "contact_hyperfine_field_T": null}}, "mean_isomer_shift_mm_per_s": 0.17}, "structure": {"origin_choice": 2, "cell": {"a": 4.405, "c": 9.441}, "sites": [["U", "2c", 0.25, 0.25, 0.2367], ["Ru", "2a", 0.75, 0.25, 0], ["Sb", "2b", 0.75, 0.25, 0.5], ["Sb", "2c", 0.25, 0.25, 0.8416]], "relaxed_in": "r²SCAN", "starting_structure": "a calculated one from the Materials Project"}, "ground_state": {"method": "r²SCAN", "program": "dft", "energy_above_hull_meV_per_atom": 0, "magnetic_order": "antiferromagnetic"}, "notes_on_the_results": {"notes": ["At Sb1 the calculation gives a contact hyperfine field of zero.", "At Sb2 the calculation gives a contact hyperfine field of size 13.2 T.", "By Löwdin's projections, Sb1's valence shell holds 1.62 s and 3.27 p electrons, of which the p orbital along the axis of Vzz holds 1.26 electrons, and the two across it 1.00 each on average; Sb2's valence shell holds 1.44 s and 3.28 p electrons, of which the p orbital along the axis of Vzz holds 1.11 electrons, and the two across it 1.09 each on average. These counts move charge from anions to cations, so they compare only between sites with like neighbours, and to about 0.03 electron. In our tests such counts followed large changes of a gradient, but not always those of about 10%. In a few test crystals an s electron was worth about −19 mm/s of shift, and a p electron +1.", "The remaining notes are on the crystal's structure and ground state.", "The ground state's moments on uranium are the spins alone, without the orbital moments that spin–orbit coupling brings. The real moments on uranium, and their order, may be quite different, and in many such metals they vanish."]}, "run_times": {"this_property": ["r²SCAN single point with electric field gradients, 2 runs (8 atoms, spin-polarised): 84 s (1,000 k-points) and 2.3 min (2,028 k-points) on 16 vCPUs (AMD EPYC).", "r²SCAN single point (8 atoms, 486 k-points, spin-polarised): 2.7 min on 4 vCPUs (AMD EPYC).", "Together these used 71 vCPU-minutes."]}}